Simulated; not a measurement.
{"formula": "GdVO3", "space_group": "Pc", "property": "band gap and magnetic moments under pressure", "method": {"name": "r²SCAN+U (U = 1 eV on V), from cells of slightly less and more volume with the shape and atoms relaxed, at 0 K", "program": "dft", "known_error": "In our tests of r²SCAN on nine mostly stiff crystals without moments, the gap's dE/d ln V was on average 1.0 eV from the measured one and its dE/dP 7 meV per GPa, though a soft crystal's error per GPa can be many times that, and those tests say nothing of a magnet's slopes."}, "notes": ["The remaining notes are on the crystal's structure and ground state.", "In our tests on oxides, the gap in r²SCAN with a U missed measured ones by 0.5 eV on average, and was about as often too wide as too narrow.", "r²SCAN+U can choose the wrong magnetic order, or give one to a crystal that really has none.", "With a U, an order of the d orbitals can distort a crystal far more than it really does."], "caution": "The crystal's structure or ground state is in some doubt; see the notes after the results.", "structure": {"cell": {"a": 3.996, "b": 3.893, "c": 7.714, "beta": 90.51}, "sites": [["Gd", "2a", 0, 0.1117, 0], ["V", "2a", 0.4984, 0.4467, 0.2988], ["O", "2a", 0.4934, 0.4716, 0.0525], ["O", "2a", 0.4992, 0.0408, 0.815], ["O", "2a", 0.9974, 0.4175, 0.315]], "relaxed_in": "r²SCAN+U (U = 1 eV on V)", "starting_structure": "a calculated one from the Open Quantum Materials Database"}, "values": {"gap_slope_with_pressure_meV_per_GPa": -29.8, "gap_slope_with_log_volume_eV": 3.96, "least_direct_gap_slope_with_log_volume_eV": 4.0, "log_moment_slope_with_log_volume": 0.12, "hydrostatic_bulk_modulus_GPa": 133}, "ground_state": {"method": "r²SCAN+U", "program": "dft", "energy_above_hull_meV_per_atom": 196, "band_gap_eV": 0.74, "magnetic_order": "antiferromagnetic"}, "notes_on_the_results": {"notes": ["With 2% less and more volume (steps of 0.02 in ln V), and the shape and atoms relaxed, in the same magnetic order, the pressure changes by +2.72 and −2.60 GPa, which is a bulk modulus of 133 GPa. Each 1% of volume changes a by 0.37%, b by 0.33% and c by 0.30%, and the angles too.", "The r²SCAN+U gap changes by −76 meV when squeezed and by +82 meV when stretched, so dE/d ln V is 3.96 eV and dE/dP is −29.8 meV per GPa.", "The least direct gap changes by −77 meV when squeezed and by +83 meV when stretched, so its dE/d ln V is 4.00 eV and its dE/dP is −30.1 meV per GPa.", "The integral of the spin density's size, which is 1.79 μB per atom, changes by −0.26% when squeezed and by +0.22% when stretched, so d ln m/d ln V is 0.12.", "The remaining notes are on the crystal's structure and ground state.", "The crystal's structure is within 0.1 Å of space group Pmc2_1.", "The crystal's relaxation began in space group P4mm with 5 atoms in the primitive cell, and didn't keep that symmetry.", "The crystal lies 196 meV per atom above another structure of this formula, one from the Materials Project in space group Pnma."]}, "run_times": {"this_property": ["r²SCAN+U relaxation in a fixed cell, 11 runs (20 atoms, 150 k-points, spin-polarised): from 45 s (1 step) to 3.0 min (6 steps) on 16 vCPUs (AMD EPYC), summing to 22 min.", "r²SCAN+U single point with band energies, 3 runs (20 atoms, 150 k-points, spin-polarised): from 47 s to 64 s (both of those: bands at 96 k-points) on 16 vCPUs (AMD EPYC), summing to 2.8 min.", "Together these used 6.7 vCPU-hours."]}}